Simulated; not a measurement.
{"formula": "Ni2Rh2GeSi", "space_group": "P4mm", "property": "electric field gradients and quadrupole couplings", "method": {"name": "r²SCAN", "program": "our DFT code", "known_error": "In our tests on 74 crystals, 83 quadrupole couplings of various elements lay typically 10% from the measured ones, and within 25% four times in five, though small ones can be far off."}, "notes": ["The gradients are for atoms at rest. Vzz is the tensor's principal value of largest size. A coupling is the size of eQVzz/h, for the isotope's tabulated quadrupole moment Q (Stone, IAEA, INDC(NDS)-0833, 2021). A site's number counts its element's sites in the structure's order.", "The gradient at Ni is less sure than the known error says. In our repeats of gradients over 0.3 × 10²¹ V/m² that passed our other checks, our DFT code's and VASP's sizes differed by over a quarter at 17 of 48 sites of Ni and 12 of 44 of Ir, against 4% of all others."], "caution": "Some of these results are doubtful; see the notes after them.", "values": {"sites": {"Ni": {"Vzz_1e21_V_per_m2": 1.99, "asymmetry": 0.51, "isotope": "61Ni", "quadrupole_coupling_size_MHz": 7.78, "highest_NQR_line_MHz": 4.06}, "Rh1": {"Vzz_1e21_V_per_m2": -5.13, "asymmetry": 0.0}, "Rh2": {"Vzz_1e21_V_per_m2": -4.75, "asymmetry": 0.0}, "Ge": {"Vzz_1e21_V_per_m2": -4.13, "asymmetry": 0.0, "Vzz_axis": "along c (towards a neighbouring Rh)", "isotope": "73Ge", "quadrupole_coupling_size_MHz": 19.6, "highest_NQR_line_MHz": 3.27}, "Si": {"Vzz_1e21_V_per_m2": -2.14, "asymmetry": 0.0}}}, "structure": {"cell": {"a": 3.495, "c": 6.142}, "sites": [["Ni", "2c", 0.5, 0, 0], ["Rh", "1a", 0, 0, 0.3405], ["Rh", "1b", 0.5, 0.5, 0.6279], ["Ge", "1a", 0, 0, 0.7366], ["Si", "1b", 0.5, 0.5, 0.2475]], "relaxed_in": "r²SCAN", "starting_structure": "a calculated one from the Open Quantum Materials Database"}, "ground_state": {"method": "r²SCAN", "program": "our DFT code", "energy_above_hull_meV_per_atom": 34, "magnetic_order": "none"}, "notes_on_the_results": {"notes": ["By Löwdin's projections, Ge's p orbital along the axis of Vzz holds 1.04 electrons, and the two across it 0.97 each on average. These counts move charge from anions to cations, so they compare only between sites with like neighbours, and to about 0.03 electron. In our tests an imbalance of under 0.2 electron followed the gradient poorly.", "At Ni, Rh1, Rh2 and Si, a coarser mesh of k-points may change the gradient by up to a quarter, or by 0.04 × 10²¹ V/m² where it is small.", "The remaining notes are on the crystal's structure and ground state.", "Another structure of this formula, one built by analogy with a form of Mn₂Ni₂GeSi, in space group Pmc2_1, lies 32 meV per atom below the crystal."]}, "run_times": {"this_property": ["Our DFT code, r²SCAN single point with electric field gradients (6 atoms, 5,202 k-points): 18 s on 16 vCPUs (AMD EPYC).", "Our DFT code, r²SCAN single point with electric field gradients (6 atoms, 2,366 k-points): 42 s on 4 vCPUs (Intel Xeon).", "Our DFT code, r²SCAN single point (6 atoms, 1,152 k-points): 18 s on 4 vCPUs (AMD EPYC).", "Together these used 8.8 vCPU-minutes."]}}